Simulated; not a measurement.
{"title": "Selective deposition: a molecule's loss from a full layer of SiMe₂(NMe₂)₂ [bis(dimethylamino)dimethylsilane] on amorphous SiO₂ with 4.1 OH per nm², by heat", "notation": "A star marks what is bound to the surface. Where an atom or a bond is called the face's, it may be the layer's.", "scope": "Only a few sorts of loss were searched, and “the by-product” is whatever leaves the layer. The molecule's going back as it came isn't among them. A step that takes a proton of the face's was tried only for a molecule with one nearby. No other isomer of what leaves was searched.", "series": [{"series": "Selective deposition: a molecule's loss from a layer of SiMe₂(NMe₂)₂ [bis(dimethylamino)dimethylsilane] on each surface, by heat", "what_changes": "the surface"}, {"series": "Selective deposition: a molecule's loss from a layer of each inhibitor on amorphous SiO₂ with 4.1 OH per nm², by heat", "what_changes": "the inhibitor"}], "method": {"slab": "The slab was cut from a glass that the learned potential PET-MAD-S 1.6 quenched from the melt, and that r²SCAN+rVV10 relaxed to zero stress. Its lower part is held, and the cut bonds there are capped with H or OH. That potential chose which silanols to condense, and annealed the top, and r²SCAN+rVV10 then chose among several forms. It carries a layer of SiC₄H₁₂N from SiMe₂(NMe₂)₂, held by Si–O bonds, in place of some of the face's H (SiMe₂(NMe₂)₂ + H* → SiC₄H₁₂N* + C₂H₇N), with 3 in the cell, or 2.1 per nm². Learned potentials proposed that packing, and it's full by our own criterion. For each sort of loss up to three molecules were tried, from the half that the potential finds better held (or the nearest pairs, for a disulfide), and the easiest is given. A weaker one may go sooner, and the last ones later. For this record DFT relaxed all but the 34 held atoms of the slab's 152 (Si₃₂C₁₂H₄₅N₃O₆₀), in a periodic cell of 12.05 by 12.04 Å at 91° (1.45 nm²) that is 30 Å high.", "dft": "Plane-wave PAW DFT, with a cutoff of 540 eV (around which the plane waves fade out), the Γ point alone, Gaussian smearing of 0.01 eV and a dipole correction. Each gas is one molecule in a box, at the same cutoff. Structures were converged on r²SCAN+rVV10's own forces, to 0.03 eV/Å unless a doubt says otherwise, by our optimiser, in which a learned potential only chooses the next point. Each energy is then a single point with a search for lower electronic states, magnetic ones included. The values in HSE06-D3(BJ), optB88-vdW, rev-vdW-DF2 and ωB97M-V are such single points on r²SCAN+rVV10's structures, and not those methods' own minima or saddles.", "search_for_reactions": "The sorts of reaction were chosen by rule, from the molecule's groups and the face's sites. Each was searched with the potential PET-MAD (PET-MAD-S 1.6, learned from r²SCAN without spin), with D3(BJ) added, from many conformers at a few sites of each kind, by climbing from half-made bonds and by driving them. DFT followed the likeliest paths of the likeliest sorts, going by their tops and by how firmly their products are held. A product is its own path's unless its outcome says otherwise, and a lower one may lie at another site. A saddle has a negative curvature in DFT, and was followed down on both sides. No barrier was searched for between the layer and a path's own start. A lower path, or another reaction altogether, may exist.", "warnings": "The optimiser's points go through the program's interface for dynamics, which can warn of a trajectory's energy whenever the search jumps to an unrelated structure. A real change of electronic state at a given structure shows against its single point, and is then listed as a doubt.", "states": "All of these are r²SCAN+rVV10's, unless a key names another method. An atom's number is its place in the cell, and a bonded neighbour is any atom within about 1.3 times the sum of the covalent radii, which at a saddle can be a mere contact. Energies count from the surface before the step, with any arriving gas far away. An imaginary wavenumber is from DFT's curvature along a direction that the optimiser's model gave, so its size is a lower limit. A slab's gap and edges are those of the whole thin slab at its k-points, surface states and underside included, so they aren't the material's own. Where a molecule has no bound empty level, its LUMO is a state of its box. The dipole is the whole cell's, and is positive where its positive end is on top. Lists of vibrations hold the other atoms still, and so can give a smaller imaginary one. Positions are those of the molecule and the atoms that hold it, with the vacuum along +z."}, "known_errors": ["This method's transition states missed our check against measurements: r²SCAN+rVV10 put 18 of 19, mostly of small molecules on silicon and metals, lower against the gas than experiments do, and was off by 0.38 eV on average (76% of their mean size, or 3.7 decades in a rate at 250 °C), and rev-vdW-DF2 by 0.30 eV (59%). A second check judged r²SCAN+rVV10's mean errors by pass marks that we fixed beforehand. Its measurements are mostly of small molecules, and its desorptions mostly of weakly bound ones, near 200 K. The 55 free-energy barriers to desorption from metals were 22% off, mostly too high, which passes, but is no better than guessing one value for all (rev-vdW-DF2 was 30% off, mostly too low, and misses). Without Au and Ag r²SCAN+rVV10's error is 32%, which would miss. The 31 on bare oxides and graphite were 18% off, which passes (rev-vdW-DF2 was 29% off, and misses). The 20 prefactors of desorption were 1.5 decades off, mostly too high, which only just passes, but is no better than guessing one value for all. The 16 free-energy barriers to a first reaction on metals were 26% off, mostly too low, which misses (rev-vdW-DF2 was 26% off, mostly too low, and misses). The 14 free-energy barriers to a layer's decomposition on metals were 51% off, mostly too high, which misses, and is no better than guessing one value for all (rev-vdW-DF2 was 50% off, and misses). The worst was four times too high, in a perfect layer that left its fragments no free site, and 3 more layers gave no value. The 10 chances that a precursor reacts at a collision were 4.2 decades off, too high in 8, which misses, and is no better than guessing one value for all (rev-vdW-DF2 was 4.0 decades off, too high in 8, and misses). About half of those references are our estimates from the dose that saturates a face, whereas the calculation is for its best site. The 12 chances that H₂ or CH₄ reacts at a collision with a metal were 1.6 decades off, too high in 12, which passes (rev-vdW-DF2 was 1.0 decades off, too high in 10, and passes). The 43 full layers' densities were 27% off, which misses. On metals the outcome was right for 42 of 43 molecules that react on heating, and 18 of 27 that leave whole, which misses. Another 5 of its slowest cases hadn't ended. No rate was checked for a precursor of Mo, Ru or Hf, on a native oxide, or for any precursor on a layer.", "Outside the rates, energies are electronic ones, extrapolated to no smearing, with no zero-point, thermal or entropy terms and no spin–orbit coupling. They hold for this slab and coverage, and the slab's size wasn't varied for this case.", "The layer is one small, perfect patch, and its neighbours' rearranging adds noise to every energy. A molecule beside a gap, a step or an earlier loss may go much sooner. One that has made further bonds to the face or to its neighbours, which this layer leaves out, may go much later.", "These are calculated steps on ideal slabs, and no forecast of whether or where a film grows, even where the methods agree. A rule that we built on such steps called 22 of 50 published cases of selective deposition rightly (44%), where always saying “no selectivity” gets 25.", "The SiO₂ slab isn't in its lowest form. The values here count from the slab as it was prepared, unless they say otherwise."], "doubts": ["This is one patch of 1.5 nm² of one glass, whose sites differ from each other and from other patches'. It has strained small rings, and hollows about 5 Å deep.", "Some of these results are doubtful; see the notes after them."], "reactions": [{"sort": "leaving with a proton of the face's", "equation": "C₄H₁₂NOSi* + H* → C₄H₁₃NOSi", "reacting_bonds": {"where_the_path's_search_began": "with the proton of an OH bonded to one Si, for the first molecule that was tried", "bonds_to_form": ["H95–O98", "O94–Si79"], "bonds_to_break": ["O94–H95", "O98–Si79"]}, "outcome": "Two saddles were found on the path. Another proposed path has a saddle 0.22 eV lower in r²SCAN+rVV10, but was passed over, as its product was poorer or its other stages higher or not found. DFT relaxed another start at this site to a minimum with the by-product still adsorbed, and that gives the products on the surface. This path wasn't joined to it.", "doubts": ["Some of these results are doubtful; see the notes after them."], "values": [{"quantity": "energy of the highest saddle, from the surface before it", "eV": {"r²SCAN+rVV10": 2.06, "HSE06-D3(BJ)": 2.03, "optB88-vdW": 1.96, "rev-vdW-DF2": 1.89, "ωB97M-V": 2.03}, "agreement": "The slab's 5 methods with dispersion agree on the sign, and span 0.17 eV, or 8% of r²SCAN+rVV10's value."}, {"quantity": "reaction energy with all the products on the surface, from the surface before it", "eV": {"r²SCAN+rVV10": 1.8, "HSE06-D3(BJ)": 1.76, "optB88-vdW": 1.67, "rev-vdW-DF2": 1.61, "ωB97M-V": 1.78}, "agreement": "The slab's 5 methods with dispersion agree on the sign, and span 0.19 eV, or 11% of r²SCAN+rVV10's value."}, {"quantity": "reaction energy with the by-product in the gas, from the surface before it", "eV": {"r²SCAN+rVV10": 2.52, "HSE06-D3(BJ)": 2.54, "optB88-vdW": 2.59, "rev-vdW-DF2": 2.26, "ωB97M-V": 2.56}, "agreement": "The slab's 5 methods with dispersion agree on the sign, and span 0.33 eV, or 13% of r²SCAN+rVV10's value."}, {"quantity": "desorption energy of the by-product, which includes the surface's relaxation afterwards, with no barrier searched for", "eV": {"r²SCAN+rVV10": 0.71, "HSE06-D3(BJ)": 0.78, "optB88-vdW": 0.92, "rev-vdW-DF2": 0.65, "ωB97M-V": 0.78}, "agreement": "The slab's 5 methods with dispersion agree on the sign, and span 0.27 eV, or 38% of r²SCAN+rVV10's value."}], "states": [{"state": "the path's start", "is": "a minimum", "energy_eV": 0.25, "lengths_Å": {"H95–O98": 3.3, "O94–Si79": 3.0, "O94–H95": 0.97, "O98–Si79": 1.61}}, {"state": "saddle 1", "is": "a saddle", "energy_eV": 1.97, "lengths_Å": {"H95–O98": 1.06, "O94–Si79": 1.97, "O94–H95": 1.46, "O98–Si79": 1.78}, "angles_deg": {"O94–H95–O98": 126, "Si79–O98–H95": 89, "H95–O94–Si79": 71, "O98–Si79–O94": 74}, "imaginary_wavenumber_per_cm": 402, "bonded_neighbours_Å": {"Si79": "O68 1.65, O70 1.65, O80 1.70, O98 1.78, O94 1.97, Si72 2.49", "O94": "Si72 1.62, Si79 1.97", "H95": "O98 1.06", "O98": "H95 1.06, Si135 1.71, Si79 1.78"}, "bader_charges_e": {"Si79": 3.32, "O94": -1.59, "H95": 0.67, "O98": -1.58}, "gap_eV": {"r²SCAN+rVV10": 3.97, "HSE06-D3(BJ)": 4.72}, "dipole_e_Å": 0.5}, {"state": "intermediate 1", "is": "a minimum", "energy_eV": 1.91, "lengths_Å": {"H95–O98": 0.98, "O94–Si79": 1.8, "O94–H95": 1.88, "O98–Si79": 1.85}}, {"state": "saddle 2", "is": "a saddle", "energy_eV": 2.06, "lengths_Å": {"H95–O98": 0.97, "O94–Si79": 1.69, "O94–H95": 2.25, "O98–Si79": 2.41}, "angles_deg": {"O94–H95–O98": 95, "Si79–O98–H95": 99, "H95–O94–Si79": 86, "O98–Si79–O94": 74}, "imaginary_wavenumber_per_cm": 69, "bonded_neighbours_Å": {"Si79": "O68 1.64, O80 1.66, O70 1.68, O94 1.69, Si72 2.38", "O94": "Si72 1.65, Si79 1.69", "H95": "O98 0.97", "O98": "H95 0.97, Si135 1.68"}, "bader_charges_e": {"Si79": 3.31, "O94": -1.66, "H95": 0.62, "O98": -1.44}, "gap_eV": {"r²SCAN+rVV10": 3.86, "HSE06-D3(BJ)": 4.75}, "dipole_e_Å": 0.31, "other_bonds_since_the_reactants": "Si72–Si79 formed"}, {"state": "the path's end", "is": "a minimum", "energy_eV": 2.01, "lengths_Å": {"H95–O98": 0.96, "O94–Si79": 1.66, "O94–H95": 2.72, "O98–Si79": 3.05}, "bonded_neighbours_Å": {"Si79": "O68 1.64, O80 1.64, O70 1.66, O94 1.66, Si72 2.35", "O94": "Si79 1.66, Si72 1.66", "H95": "O98 0.96", "O98": "H95 0.96, Si135 1.66"}, "bader_charges_e": {"Si79": 3.31, "O94": -1.66, "H95": 0.6, "O98": -1.44}, "gap_eV": {"r²SCAN+rVV10": 3.79, "HSE06-D3(BJ)": 4.7}, "dipole_e_Å": 0.16, "other_bonds_since_the_reactants": "Si72–Si79 formed"}, {"state": "the surface after the step", "is": "a minimum", "lengths_Å": {"O94–Si79": 1.66}, "bonded_neighbours_Å": {"Si79": "O68 1.64, O80 1.64, O94 1.66, O70 1.66, Si72 2.33", "O94": "Si79 1.66, Si72 1.67"}, "bader_charges_e": {"Si79": 3.31, "O94": -1.65}, "gap_eV": {"r²SCAN+rVV10": 3.7, "HSE06-D3(BJ)": 4.61}, "band_edges_from_the_vacuum_eV": {"r²SCAN+rVV10": {"highest_filled": -5.12, "lowest_empty": -1.41}, "HSE06-D3(BJ)": {"highest_filled": -5.79, "lowest_empty": -1.18}}, "dipole_e_Å": -0.06, "other_bonds_since_the_reactants": "Si72–Si79 formed"}, {"state": "the leaving gas", "is": "a molecule of SiC₄H₁₃NO", "lengths_Å": {"H95–O98": 0.96}, "bonded_neighbours_Å": {"H95": "O98 0.96", "O98": "H95 0.96, Si135 1.65"}, "bader_charges_e": {"H95": 0.58, "O98": -1.43}, "homo_lumo_gap_eV": {"r²SCAN+rVV10": 4.88, "HSE06-D3(BJ)": 5.26}}, {"state": "the products together on the surface", "bonded_neighbours_Å": {"Si79": "O68 1.64, O80 1.64, O70 1.66, O94 1.66, Si72 2.34", "O94": "Si79 1.66, Si72 1.67", "H95": "O98 0.96", "O98": "H95 0.96, Si135 1.66"}, "bader_charges_e": {"Si79": 3.31, "O94": -1.66, "H95": 0.6, "O98": -1.44}, "gap_eV": {"r²SCAN+rVV10": 3.71, "HSE06-D3(BJ)": 4.64}, "dipole_e_Å": 0.05}], "vibrations_at_its_top": {"method": "r²SCAN+rVV10, harmonic, with imaginary wavenumbers written as negative", "moving_atoms": "C4H13NO4Si2", "zero_point_energy_less_the_reactants_eV": -0.04, "wavenumbers_per_cm": [3757, 3122, 3109, 3108, 3099, 3096, 3092, 3026, 3020, 3017, 3015, 2933, 2928, 1518, 1496, 1484, 1475, 1466, 1452, 1449, 1439, 1437, 1433, 1302, 1276, 1269, 1177, 1167, 1118, 1086, 1008, 1003, 996, 875, 870, 846, 816, 806, 798, 749, 743, 704, 689, 671, 651, 612, 544, 471, 425, 378, 354, 344, 341, 313, 304, 276, 247, 236, 229, 223, 212, 206, 193, 169, 152, 124, 84, 79, 50, 44, 37, -60]}, "positions_Å": {"saddle 2": "O68 11.67 6.19 13.22; O70 9.61 7.64 14.45; Si72 8.63 6.31 14.57; Si79 10.98 6.68 14.63; O80 12.06 7.74 15.31; O94 9.94 5.39 14.97; H95 11.70 4.44 16.00; O98 12.14 5.28 16.21; Si135 12.34 5.52 17.86; C136 14.08 5.05 18.33; H137 14.31 5.30 19.36; H138 14.25 3.98 18.18; H139 14.78 5.60 17.69; C140 12.05 7.31 18.25; H141 11.06 7.64 17.92; H142 12.78 7.97 17.79; H143 12.10 7.44 19.33; C144 11.43 4.19 20.07; N145 11.23 4.49 18.67; C146 9.81 4.54 18.33; H147 12.49 4.05 20.29; H148 11.04 4.98 20.73; H149 10.91 3.26 20.34; H150 9.34 3.57 18.50; H151 9.67 4.79 17.28; H152 9.27 5.29 18.94", "the surface after the step": "O68 11.61 6.33 13.12; O70 9.57 7.83 14.32; Si72 8.63 6.47 14.60; Si79 10.92 6.89 14.50; O80 12.08 7.69 15.34; O94 10.00 5.65 15.08"}, "notes_on_the_results": {"doubts": ["Another proposed path, which might be lower, came to nothing in DFT. The path has a hump, at which no saddle was found."]}}], "rates": {"about": "Rates are by transition-state theory, from each named method's energies on r²SCAN+rVV10's structures, with a value for each temperature. The spread is the range of the methods' logarithms. rev-vdW-DF2 and optB88-vdW are close kin, so their agreement shows little. Gases are ideal, with their translation, rigid rotation, symmetry number and spin. Calculated vibrations are r²SCAN+rVV10's harmonic ones, of the whole molecule and of the surface's light atoms that it engages. A small imaginary one counts as real, and any under 50 cm⁻¹ is raised to that. Every site is taken to cover 0.2 nm², to match the calculated one, to ignore its neighbours and to trap each molecule that strikes it while it's empty. Desorption follows from that by detailed balance. “At once” marks a constant over kT/h, about 10¹³ s⁻¹, where this theory fails and no spread is given. A reaction's rate is how fast an unreacted site is converted for good, if that were its only reaction. A layer's group that leaves as a molecule counts as lost only once it's in the gas. Tunnelling, other conformers and a weakly bound molecule's free gliding are left out, so the spread isn't the whole error. These are single steps on an ideal face, and not rates of growth.", "celsius": [150, 250, 350, 450], "reactions": [{"equation": "C₄H₁₂NOSi* + H* → C₄H₁₃NOSi", "vibrations": "calculated", "over_its_transition_state": {"log10_prefactor_per_second_at_250_C": 13.1, "arrhenius_activation_energy_eV_at_250_C": {"r²SCAN+rVV10": 2.05, "rev-vdW-DF2": 1.87, "optB88-vdW": 1.95, "HSE06-D3(BJ)": 2.02, "ωB97M-V": 2.02}, "log10_rate_constant_per_second": {"r²SCAN+rVV10": [-11.2, -6.6, -3.4, -1.1], "rev-vdW-DF2": [-9.2, -4.9, -2.0, 0.1], "optB88-vdW": [-10.1, -5.6, -2.6, -0.4], "HSE06-D3(BJ)": [-10.9, -6.3, -3.2, -0.9], "ωB97M-V": [-10.9, -6.3, -3.2, -0.9], "spread": [2.0, 1.7, 1.4, 1.2]}}, "log10_reverse_rate_constant_per_second": {"r²SCAN+rVV10": [8.6, 9.2, 9.6, 9.9], "rev-vdW-DF2": [8.4, 9.0, 9.5, 9.8], "optB88-vdW": [8.3, 8.9, 9.4, 9.7], "HSE06-D3(BJ)": [8.5, 9.1, 9.5, 9.8], "ωB97M-V": [8.7, 9.3, 9.7, 9.9], "spread": [0.4, 0.4, 0.3, 0.2]}, "desorption_of_its_by_product": {"log10_prefactor_per_second_at_250_C": 17.6, "arrhenius_activation_energy_eV_at_250_C": {"r²SCAN+rVV10": 0.6, "rev-vdW-DF2": 0.53, "optB88-vdW": 0.8, "HSE06-D3(BJ)": 0.67, "ωB97M-V": 0.67}, "log10_rate_constant_per_second": {"r²SCAN+rVV10": [10.4, 11.8, 12.7, "at once"], "rev-vdW-DF2": [11.2, 12.4, "at once", "at once"], "optB88-vdW": [8.0, 9.8, 11.1, 11.9], "HSE06-D3(BJ)": [9.6, 11.2, 12.2, 12.9], "ωB97M-V": [9.6, 11.1, 12.2, 12.9], "spread": [3.2, 2.6, null, null]}}, "log10_rate_per_site_per_second": {"r²SCAN+rVV10": [-11.2, -6.6, -3.4, -1.1], "rev-vdW-DF2": [-9.2, -4.9, -2.0, 0.1], "optB88-vdW": [-10.5, -5.7, -2.6, -0.4], "HSE06-D3(BJ)": [-10.9, -6.3, -3.2, -0.9], "ωB97M-V": [-10.9, -6.3, -3.2, -0.9], "spread": [2.0, 1.7, 1.4, 1.2]}}]}, "notes_on_the_results": {"doubts": ["The layer is crowded, in that its weakest molecule gains 0.5 eV less than a lone one in r²SCAN+rVV10. Any one molecule's loss can relieve that, so a fast loss may only thin the layer."]}, "run_times": ["r²SCAN+rVV10 relaxation, with the learned potential PET-MAD choosing the steps, 3 runs (132 to 152 atoms): 42 to 97 s each on 16 vCPUs (AMD EPYC, Intel Xeon).", "r²SCAN+rVV10 single point, with a search for lower electronic states, 8 runs (132 to 152 atoms): 59 to 230 s each on 16 vCPUs (AMD EPYC, Intel Xeon).", "search for the step's paths with the learned potential PET-MAD and D3(BJ) (152 atoms): 5,632 s on 32 vCPUs (Intel Xeon).", "r²SCAN+rVV10 search for saddles and their ends in the DFT code, with the learned potential PET-MAD choosing the steps (152 atoms): 4,059 s on 16 vCPUs (AMD EPYC).", "r²SCAN+rVV10 relaxation of a molecule in the DFT code, with the learned potential PET-MAD choosing the steps (20 atoms): 42 s on 8 vCPUs (AMD EPYC).", "r²SCAN+rVV10 single point of a molecule in the DFT code, with a search for lower electronic states (20 atoms): 96 s on 8 vCPUs (Intel Xeon).", "rev-vdW-DF2 single point of a molecule in the DFT code, with a search for lower electronic states (20 atoms): 40 s on 8 vCPUs (Intel Xeon).", "optB88-vdW single point of a molecule in the DFT code, with a search for lower electronic states (20 atoms): 42 s on 8 vCPUs (Intel Xeon).", "HSE06-D3(BJ) single point of a molecule in the DFT code, with a search for lower electronic states (20 atoms): 25 s on 16 vCPUs (AMD EPYC).", "ωB97M-V single point of a molecule in the DFT code, with a search for lower electronic states (20 atoms): 62 s on 16 vCPUs (AMD EPYC).", "rev-vdW-DF2 single point, with a search for lower electronic states, 2 runs (152 atoms): 101 to 158 s each on 16 vCPUs (Intel Xeon).", "optB88-vdW single point, with a search for lower electronic states, 2 runs (152 atoms): 79 to 161 s each on 16 vCPUs (Intel Xeon).", "HSE06-D3(BJ) single point, with a search for lower electronic states, 2 runs (152 atoms): 186 to 324 s each on 16 vCPUs (AMD EPYC).", "ωB97M-V single point, with a search for lower electronic states, 2 runs (152 atoms): 546 to 884 s each on 16 vCPUs (AMD EPYC, Intel Xeon).", "rev-vdW-DF2 single points on 4 structures in the DFT code, with a search for lower electronic states (152 atoms): 186 s on 16 vCPUs (AMD EPYC).", "optB88-vdW single points on 4 structures in the DFT code, with a search for lower electronic states (152 atoms): 269 s on 16 vCPUs (AMD EPYC).", "HSE06-D3(BJ) single points on 4 structures in the DFT code, with a search for lower electronic states (152 atoms): 756 s on 16 vCPUs (AMD EPYC).", "ωB97M-V single points on 4 structures in the DFT code, with a search for lower electronic states (152 atoms): 2,103 s on 16 vCPUs (AMD EPYC).", "r²SCAN+rVV10 force constants by finite differences in the DFT code, 11 runs (132 to 152 atoms): 206 to 1,321 s each on 16 vCPUs (AMD EPYC, Intel Xeon).", "r²SCAN+rVV10 force constants by finite differences in the DFT code (20 atoms): 1,372 s on 8 vCPUs (Intel Xeon)."]}